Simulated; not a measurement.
{"formula": "SrMnGe2O6", "space_group": "C2/c", "property": "Bader charges", "method": {"name": "r²SCAN+U (U = 1.7 eV on Mn), with Bader's analysis of the density", "program": "our DFT code", "known_error": "In our tests on over 100 crystals, our DFT code's and VASP's mean charges of an element differed by 0.01 e in the median, and by about 0.3 e at most, in perchlorates, where our DFT code's match a calculation with all the electrons."}, "notes": ["A Bader charge is not an oxidation state: in a salt it's usually smaller, and in an alloy it also counts how the atoms share the space.", "Our own script averages the atoms' charges, and gives any maximum of the density on a bond between two like atoms of a non-metal or metalloid to those atoms.", "The remaining notes are on the crystal's structure and ground state.", "In our tests on oxides of divalent Mn or Ni, the gap in r²SCAN with a U was mostly too narrow, by up to 1.8 eV.", "r²SCAN+U can choose the wrong magnetic order, or give one to a crystal that really has none."], "values": {"mean_charges_e": {"Sr": 1.66, "Mn": 1.58, "Ge": 2.44, "O": -1.35}, "mean_basin_volumes_Å3": {"Sr": 16.4, "Mn": 9.8, "Ge": 8.0, "O": 14.8}}, "structure": {"cell": {"a": 10.395, "b": 9.42, "c": 5.529, "beta": 104.74}, "sites": [["Sr", "4e", 0, 0.1914, 0.25], ["Mn", "4e", 0, 0.5936, 0.25], ["Ge", "8f", 0.2178, 0.0953, 0.7812], ["O", "8f", 0.1108, 0.413, 0.1392], ["O", "8f", 0.142, 0.2544, 0.6823], ["O", "8f", 0.1465, 0.0219, 0.0181]], "relaxed_in": "r²SCAN+U (U = 1.7 eV on Mn)", "starting_structure": "a calculated one from the Materials Project"}, "ground_state": {"method": "r²SCAN+U", "program": "our DFT code", "energy_above_hull_meV_per_atom": 0, "magnetic_order": "antiferromagnetic"}, "run_times": {"this_property": ["Our DFT code, r²SCAN+U single point with Bader charges (40 atoms, 72 k-points, spin-polarised): 51 s on 16 vCPUs (AMD EPYC)."]}}